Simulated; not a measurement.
{"property": "XPS core-level shifts at a defect", "host": "silicon", "formula": "Si", "space_group": "Fd-3m", "defect": "Zn on a site of Si next to Zn on a site of Si", "symbol": "Zn_Si–Zn_Si(-2)", "charge": -2, "series": ["Core-level shifts of Zn in silicon", "Core-level shifts of the host's atoms around a guest on a site of Si next to Zn on a site of Si in silicon"], "method": "Every value is calculated by DFT, and not measured, in the plane-wave PAW program VASP 6.6.1. The cell has 216 sites, on a lattice from r²SCAN in our DFT code, with one mean-value k-point, a cutoff of 320 eV, a finer grid for the density than usual and the PAW files Si_GW and Zn. The start is the lowest state of this charge in an earlier search of many sites, shapes and spins, in r²SCAN and HSE06. Its relaxation is in the meta-GGA r²SCAN, as a closed shell. That state's bonds, charges and core levels are used to choose at most three atoms, within 5.5 Å of the defect. On that structure, r²SCAN, the screened hybrid HSE06 and the GGA PBEsol give each one's binding energy as the difference of two total energies (ΔSCF), without and with a whole core hole. Its electron leaves the cell, the valence electrons relax, and the atoms and the other core electrons are held. The hole has no spin, and there is no spin–orbit coupling. Such an energy holds a constant of the PAW file, so only its shift is given, from a reference in the same supercell. Our own code aligns each cell with the perfect one by its far atoms' core levels, and takes out the potential of a charged defect's images, as Kumagai and Oba's point charges (Phys. Rev. B 89, 195205) in the crystal's calculated static permittivity. The warm-ups start from neutral atoms' density, which in a charged cell draws a harmless warning from VASP's mixer (BRMIX).", "definitions": "A positive shift is to a higher binding energy. It's that between two peaks of one sample, with one Fermi level, in the limit of few defects. A defect that moves the Fermi level also moves all the peaks together, which isn't counted. A charged defect's own potential is counted, with no screening by free carriers or by a nearby defect of the other sign. The initial-state part is from the Kohn–Sham core level in the ground state, and the screening part is the rest, which is negative where the electrons screen the hole better than at the reference. The final state is the one that an SCF with a closed shell reached, and there are no satellites, widths or intensities. Few atoms lie beside a dilute defect, so a shift doesn't show that its peak could be seen. A small v is a vacancy.", "lab_check": "This method missed its lab check, whose mark was a mean miss of 25%. On 36 shifts of a host's atom with one or two known bonds changed, r²SCAN's mean miss was 0.63 eV, or 56% of the measured shifts' mean size (59% in HSE06 and 52% in PBEsol). Of the 34 that were measured at 0.3 eV or more, it gave 33 the right sign and 1 almost no shift, but it gave the smaller shift of Si–H in silicon the wrong sign. All are lines of O, C, Si, Ge or As, so no metal's line was checked, and none was measured at a lone defect in a bulk crystal. They are of the same bond at a surface, at an interface or in a film, where its strain, screening and charge differ. Our shift was too large in 13 of the 14 where our defect was charged (mostly O–H), and too small in 15 of the 22 where it was neutral. On 6 shifts between two forms of a guest, mostly in heavily doped or implanted samples, r²SCAN's mean miss was 2.55 eV (89%), with every sign right. Most of that miss is from two shifts in SiO₂ between forms of opposite charge, which it made about 2.5 times too large.", "known_error": "In our tests in r²SCAN, a cell about twice as large moved 35 shifts at 16 charged defects by a mean 0.02 eV (1.5% of their mean size) and at most 0.08, and 12 shifts at 6 neutral ones by a mean 0.04 eV (6%) and at most 0.15, at a deep defect in silicon. A cutoff of 600 eV with harder PAW files for the light elements moved 20 shifts by a mean 0.01 eV (0.7%). Like atoms' core levels in the perfect cells differ by up to 0.04 eV, and mostly by under 0.01, so a shift of under 0.1 eV means little. Searching 61 defects again, with three times the random moves, found a lower state at 7 of their 183 stable charges (4%).", "notes": ["With one k-point, atoms that should be alike beside a deep defect in silicon can differ in their places and shifts, and the most shifted of them is the one given. ", "In our tests on a few gas molecules, the frozen core of this PAW file for Si made Si 2p shifts about 10% larger than all-electron ΔSCF's in PySCF with bonds to F or Cl, and about 20% with bonds to O."], "lines": [{"line": "Zn 2p", "atom": "Zn1", "which": "the defect's own Zn", "neighbours_in_r²SCAN": "3 Si at 2.33 Å and 1 Zn at 2.88 Å", "against": "the line of Zn_Si(-2) in the same crystal", "shift_eV": {"r²SCAN": 0.68, "HSE06": 0.74, "PBEsol": 0.53}, "agreement_between_methods": "The three methods agree on the sign. They span 0.21 eV, or 32% of their mean size.", "parts_in_r²SCAN_eV": {"initial_state": 0.33, "screening": 0.35}, "alignment_and_images_included_in_r²SCAN_eV": -0.02, "reference_sites_in_r²SCAN": [{"neighbours": "4 Si at 2.34 Å"}]}, {"line": "Si 2p", "atom": "Si7", "which": "the Si whose bonds the defect changes most, or one of several such, which is on or near a site of its own, 2.3 Å from the nearest part of the defect", "neighbours_in_r²SCAN": "1 Zn at 2.33 Å and 3 Si at 2.33 to 2.36 Å", "against": "the line of Si in the perfect crystal", "shift_eV": {"r²SCAN": -1.13, "HSE06": -1.16, "PBEsol": -1.05}, "agreement_between_methods": "The three methods agree on the sign. They span 0.11 eV, or 10% of their mean size.", "parts_in_r²SCAN_eV": {"initial_state": -1.1, "screening": -0.03}, "alignment_and_images_included_in_r²SCAN_eV": -0.46, "reference_sites_in_r²SCAN": [{"neighbours": "4 Si at 2.36 Å"}]}], "structure_in_r²SCAN": {"shape": "One Zn lies on a 4-fold site of Si, with 3 Si at 2.33 Å and 1 Zn at 2.88 Å. One Zn lies on a 4-fold site of Si, with 3 Si at 2.33 Å and 1 Zn at 2.88 Å. Those two atoms are 2.88 Å apart.", "largest_force_eV_per_Å": 0.01, "triplet_above_the_closed_shell_at_this_structure_and_k_point_eV": 0.8, "nearest_and_most_shifted_atoms": {"columns": "atom, x, y and z (Å from the defect's middle), and initial-state shift (eV; Si 2p and Zn 2p) from its own site in the perfect crystal, or for one of the defect's own atoms from its reference", "rows": ["Zn1 -0.832 0.830 0.832 +0.33", "Zn2 0.832 -0.830 -0.832 +0.33", "Si3 0.767 2.022 2.027 -1.08", "Si4 -2.028 2.022 -0.767 -1.08", "Si5 2.028 -2.022 0.768 -1.08", "Si6 -0.768 -2.021 -2.027 -1.08", "Si7 -2.032 -0.760 2.032 -1.10", "Si8 2.032 0.761 -2.031 -1.10", "Si9 0.628 -3.374 -3.375 -0.45", "Si10 3.375 -3.374 -0.628 -0.45", "Si11 -0.629 3.374 3.375 -0.45", "Si12 -3.376 3.375 0.629 -0.45", "Si13 3.380 -0.628 -3.380 -0.47", "Si14 -3.380 0.629 3.380 -0.47", "Si15 0.692 2.075 -3.421 -0.61", "Si16 -0.693 -2.074 3.422 -0.61", "Si17 -3.422 -2.074 0.693 -0.62"]}, "references": {"Zn_Si(-2)": "One Zn lies on a 4-fold site of Si, with 4 Si at 2.34 Å."}, "primitive_cell_Å": ["0.0000 2.7221 -2.7221", "-2.7221 -2.7221 0.0000", "0.0000 2.7221 2.7221"], "supercell_matrix": [[-3, -6, -3], [-3, 0, 3], [-3, 0, -3]], "nearest_image_Å": 16.3}, "run_times": ["r²SCAN relaxation in VASP, with core levels and a triplet's single point, 2 runs (216 atoms): 885 to 1,458 s each on 16 vCPUs (AMD EPYC).", "r²SCAN relaxation of the perfect cell in VASP, with core levels (216 atoms): 389 s on 16 vCPUs (AMD EPYC).", "r²SCAN single point in VASP, and its Bader charges in critic2 (216 atoms): 1,097 s on 16 vCPUs (AMD EPYC).", "r²SCAN single points without a core hole and with each, in VASP, from a semilocal warm-up, 3 runs (216 atoms): 480 to 772 s each on 16 vCPUs (AMD EPYC).", "HSE06 single point without a core hole, in VASP, from a semilocal warm-up, 3 runs (216 atoms): 1,147 to 1,302 s each on 16 vCPUs (AMD EPYC).", "HSE06 single point with a core hole, in VASP, from a semilocal warm-up, 4 runs (216 atoms): 831 to 1,353 s each on 16 vCPUs (AMD EPYC, Intel Xeon).", "PBEsol single points without a core hole and with each, in VASP, from a semilocal warm-up, 3 runs (216 atoms): 338 to 1,219 s each on 16 vCPUs (AMD EPYC, Intel Xeon).", "PBEsol single point without a core hole, in VASP, from a semilocal warm-up (216 atoms): 176 s on 16 vCPUs (AMD EPYC)."]}